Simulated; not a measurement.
{"formula": "Ba3Sb2S7", "space_group": "C2/c", "property": "electric field gradients and quadrupole couplings", "method": {"name": "r²SCAN+rVV10", "program": "dft", "known_error": "In our tests on 74 crystals, 83 quadrupole couplings of various elements lay typically 10% from the measured ones, and within 25% four times in five, though small ones can be far off."}, "notes": ["The gradients are for atoms at rest. Vzz is the tensor's principal value of largest size. A coupling is the size of eQVzz/h, for the isotope's tabulated quadrupole moment Q (Stone, IAEA, INDC(NDS)-0833, 2021). A site's number counts its element's sites in the structure's order.", "Spin–orbit coupling is left out, which can move the gradients at and beside Sb. In our tests it moved some heavy elements' by next to nothing, and Bi's in Bi₂Se₃ by over half.", "The remaining notes are on the crystal's structure and ground state.", "The gap in r²SCAN+rVV10 is typically 20 to 30% too narrow, by our tests."], "structure": {"cell": {"a": 18.337, "b": 12.249, "c": 13.159, "beta": 110.14}, "sites": [["Ba", "8f", 0.0982, 0.0038, 0.1727], ["Ba", "8f", 0.1061, 0.4988, 0.1766], ["Ba", "8f", 0.131, 0.2551, 0.4428], ["Sb", "8f", 0.0836, 0.2769, 0.9079], ["Sb", "8f", 0.2304, 0.0283, 0.9897], ["S", "8f", 0.0523, 0.251, 0.6278], ["S", "8f", 0.0542, 0.2539, 0.1804], ["S", "8f", 0.0791, 0.4796, 0.9122], ["S", "8f", 0.0856, 0.0083, 0.9153], ["S", "8f", 0.1418, 0.2517, 0.1137], ["S", "8f", 0.2458, 0.1013, 0.6349], ["S", "8f", 0.2476, 0.1033, 0.362]], "relaxed_in": "r²SCAN+rVV10", "starting_structure": "a calculated one from the Materials Project"}, "values": {"sites": {"Ba1": {"Vzz_1e21_V_per_m2": 5.63, "asymmetry": 0.63, "isotope": "137Ba", "quadrupole_coupling_size_MHz": 32.1, "highest_NQR_line_MHz": 17.1}, "Ba2": {"Vzz_1e21_V_per_m2": 7.25, "asymmetry": 0.24, "isotope": "137Ba", "quadrupole_coupling_size_MHz": 41.4, "highest_NQR_line_MHz": 20.9}, "Ba3": {"Vzz_1e21_V_per_m2": 3.47, "asymmetry": 0.21, "isotope": "137Ba", "quadrupole_coupling_size_MHz": 19.8, "highest_NQR_line_MHz": 9.96}, "Sb1": {"Vzz_1e21_V_per_m2": -27.9, "asymmetry": 0.15, "Vzz_axis": "at 39° to its shortest bond (to S)", "isotope": "121Sb", "quadrupole_coupling_size_MHz": 366, "highest_NQR_line_MHz": 109}, "Sb2": {"Vzz_1e21_V_per_m2": -27.7, "asymmetry": 0.52, "Vzz_axis": "at 52° to its shortest bond (to S)", "isotope": "121Sb", "quadrupole_coupling_size_MHz": 364, "highest_NQR_line_MHz": 104}, "S1": {"Vzz_1e21_V_per_m2": 14.5, "asymmetry": 0.27, "isotope": "33S", "quadrupole_coupling_size_MHz": 24.3, "highest_NQR_line_MHz": 12.3}, "S2": {"Vzz_1e21_V_per_m2": 27.7, "asymmetry": 0.02, "isotope": "33S", "quadrupole_coupling_size_MHz": 46.5, "highest_NQR_line_MHz": 23.2}, "S3": {"Vzz_1e21_V_per_m2": 11.3, "asymmetry": 0.09, "isotope": "33S", "quadrupole_coupling_size_MHz": 19.0, "highest_NQR_line_MHz": 9.52}, "S4": {"Vzz_1e21_V_per_m2": 10.8, "asymmetry": 0.11, "isotope": "33S", "quadrupole_coupling_size_MHz": 18.2, "highest_NQR_line_MHz": 9.12}, "S5": {"Vzz_1e21_V_per_m2": 22.0, "asymmetry": 0.74, "isotope": "33S", "quadrupole_coupling_size_MHz": 36.9, "highest_NQR_line_MHz": 20.1}, "S6": {"Vzz_1e21_V_per_m2": 14.6, "asymmetry": 0.04, "isotope": "33S", "quadrupole_coupling_size_MHz": 24.6, "highest_NQR_line_MHz": 12.3}, "S7": {"Vzz_1e21_V_per_m2": 14.5, "asymmetry": 0.05, "isotope": "33S", "quadrupole_coupling_size_MHz": 24.4, "highest_NQR_line_MHz": 12.2}}}, "ground_state": {"method": "r²SCAN+rVV10", "program": "dft", "energy_above_hull_meV_per_atom": 0, "magnetic_order": "none"}, "notes_on_the_results": {"notes": ["By Löwdin's projections, Sb1's p orbital along the axis of Vzz holds 1.01 electrons, and the two across it 0.74 each on average; Sb2's p orbital along the axis of Vzz holds 1.06 electrons, and the two across it 0.74 each on average. These counts move charge from anions to cations, so they compare only between sites with like neighbours, and to about 0.03 electron. In our tests such counts followed large changes of a gradient, but not always those of about 10%."]}, "run_times": {"this_property": ["r²SCAN+rVV10 single point with electric field gradients (48 atoms, 30 k-points): 35 s on 16 vCPUs (AMD EPYC).", "r²SCAN+rVV10 single point (48 atoms, 30 k-points): 63 s on 16 vCPUs (AMD EPYC).", "Together these used 26 vCPU-minutes."]}}